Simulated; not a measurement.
{"formula": "RbMn3Sb5", "space_group": "P6/mmm", "property": "orbital make-up of the electronic states", "method": {"name": "r²SCAN+rVV10, with Löwdin's projections of the states", "program": "our DFT code", "known_error": "In our tests on 61 crystals, our DFT code and VASP agreed within 0.05 eV on a centre and 1 point on a share nine times in ten, but another choice of orbitals often changes a share by 10 to 60% of itself, and typically moves a centre by 0.1 eV, or by 0.3 for an early metal's d and 0.7 for a metal's p."}, "notes": ["Our DFT code projects the states on free atoms' orbitals, made orthogonal by Löwdin's method, and our own script averages over energy, so counts and shares are approximate.", "A shell's centre is the mean energy of the middle 80% of its filled states, over all its element's atoms, and its marks are the means around their 10% and 90% points. Its count includes its share of the bonds, so a formally empty shell has one too.", "Energies are from the Fermi level, and states are counted down to −12 eV, or −17 for Rb 4p, Sb 5s and Sb 5p. A shell may have gaps between its marks, so its centre is a mean and needn't be a level. Weight in a distant band can pull a mark far out, and the centre too.", "Densities of states are of both spins, and are converged to about 5%, except beside narrow peaks and in dips. Those at the Fermi level are averaged over about 0.1 eV, so beside a steep edge they take in its tail.", "The empty d shell of Rb isn't projected on, though those of Ca, Sr and Ba are. So the other atoms' figures take in part of that weight, and can read up to about a fifth higher than they would beside one of those three.", "The rest of the states lies in shells that aren't named, such as most elements' outer s, or in no orbital, as between the atoms. Most metals' empty p shells aren't projected on, so their neighbours' counts and shares take in part of that weight.", "These states are calculated without spin–orbit coupling, which would split Rb 4p and Sb 5p.", "The remaining notes are on the crystal's structure and ground state.", "r²SCAN+rVV10 can give a metal moments that are too large, or that the real one lacks, and can choose the wrong order.", "r²SCAN's large moments on Mn made several metals' volumes over 5% too large in our tests."], "caution": "The crystal's structure or ground state is in some doubt; see the notes after the results.", "structure": {"cell": {"a": 5.478, "c": 9.02}, "sites": [["Rb", "1a", 0, 0, 0], ["Mn", "3g", 0.5, 0, 0.5], ["Sb", "1b", 0, 0, 0.5], ["Sb", "4h", "1/3", "2/3", 0.2523]], "relaxed_in": "r²SCAN+rVV10", "starting_structure": "a calculated one from the Open Quantum Materials Database"}, "values": {"filled_shells": {"Rb 4p": {"electrons_per_atom": 6.0, "centre_eV": -12.35, "lower_mark_eV": -12.4, "upper_mark_eV": -12.2}, "Mn 3d": {"electrons_per_atom": 5.8, "centre_eV": -2.41, "lower_mark_eV": -4.3, "upper_mark_eV": -0.6}, "Sb 5s": {"electrons_per_atom": 1.8, "centre_eV": -9.43, "lower_mark_eV": -11.3, "upper_mark_eV": -4.2}, "Sb 5p": {"electrons_per_atom": 3.5, "centre_eV": -3.13, "lower_mark_eV": -6.2, "upper_mark_eV": -0.8}}, "states_at_the_fermi_level_per_eV_per_atom": 0.4, "mean_states_per_eV_per_atom_in_ranges_from_the_fermi_level": {"−1.5 to 0 eV": 0.64, "−0.3 to 0 eV": 0.41, "0 to 0.3 eV": 0.35, "0 to 1.5 eV": 0.48}, "shares_at_the_fermi_level_percent": {"Sb 5p": 50, "Mn 3d": 42, "Sb 5s": 3, "the rest": 6}, "states_at_the_fermi_level_per_eV_per_atom_of_its_element": {"Mn 3d": 0.51, "Sb 5s": 0.019, "Sb 5p": 0.36}}, "ground_state": {"method": "r²SCAN+rVV10", "program": "our DFT code", "energy_above_hull_meV_per_atom": 72, "magnetic_order": "antiferromagnetic", "kind_of_order_is_decided_in_this_method": false}, "notes_on_the_results": {"notes": ["Within 1.5 eV of the Fermi level the density of states, per eV and atom and averaged over about 0.1 eV, is highest (1.13) at −0.70 eV. It stays above half of that from −1.03 to −0.43 eV. Within 1.5 eV of the Fermi level it is lowest (0.33) at +0.20 eV.", "The remaining notes are on the crystal's structure and ground state.", "The magnetic order is undecided, since the lowest states are too close to rank with confidence."]}, "run_times": {"this_property": ["Our DFT code, r²SCAN+rVV10 single point with density of states (18 atoms, 192 k-points, 784-point k-mesh for the density of states, spin-polarised): 1.7 min on 16 vCPUs (Intel Xeon)."]}}